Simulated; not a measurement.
{"formula": "CaFeTi(PO4)3", "space_group": "R3c", "property": "orbital make-up of the electronic states", "method": {"name": "r²SCAN+U (U = 2.5 eV on Fe and 1.4 eV on Ti), with Löwdin's projections of the states", "program": "our DFT code", "known_error": "In our tests on eleven compounds of Cr to Ni, VASP's U, which acts on other orbitals than our DFT code's, gave the d states 1 to 9 points more of the valence edge, in one made the lowest empty state another band's, and moved the d states' centre up by up to 0.4 eV and the anion's p down by up to 0.6 in the five where those were compared, while another choice of orbitals often changes a share by 10 to 60% of itself."}, "notes": ["Our DFT code projects the states on free atoms' orbitals, made orthogonal by Löwdin's method, and our own script averages over energy, so counts and shares are approximate.", "A shell's centre is the mean energy of the middle 80% of its filled states, over all its element's atoms, and its marks are the means around their 10% and 90% points. Its count includes its share of the bonds, so a formally empty shell has one too.", "What a shell has below the lowest energy that is counted, as in the 2s bands of N, O and F, is left out, so its count can be short.", "Energies are from the valence-band top, and states are counted down to −12 eV. A shell may have gaps between its marks, so its centre is a mean and needn't be a level. Weight in a distant band can pull a mark far out, and the centre too.", "The U lowers the filled states of the shell that it acts on and raises the empty ones, so these figures depend on its size.", "The shares of the highest filled and the lowest empty state are means over any states that are degenerate with them. Those within 0.3 eV can differ, since a flatter band nearby can outweigh that state.", "The rest of the states lies in shells that aren't named, such as most elements' outer s, or in no orbital, as between the atoms. Most metals' empty p shells aren't projected on, so their neighbours' counts and shares take in part of that weight.", "The empty d shell of Ca is projected on for the shares, and not for the counts.", "The d shell of Ca is wide enough to take in part of the neighbours' states, so its weight in the filled states can be too high.", "The remaining notes are on the crystal's structure and ground state.", "In our tests on oxides, the gap in r²SCAN with a U missed measured ones by 0.5 eV on average, and was about as often too wide as too narrow.", "r²SCAN+U can choose the wrong magnetic order, or give one to a crystal that really has none."], "values": {"filled_shells": {"Fe 3d": {"electrons_per_atom": 5.6, "centre_eV": -5.64, "lower_mark_eV": -7.7, "upper_mark_eV": -1.8}, "Ti 3d": {"electrons_per_atom": 1.9, "centre_eV": -4.15, "lower_mark_eV": -7.5, "upper_mark_eV": -1.4}, "P 3p": {"electrons_per_atom": 1.0, "centre_eV": -5.25, "lower_mark_eV": -6.8, "upper_mark_eV": -2.6}, "O 2p": {"electrons_per_atom": 5.1, "centre_eV": -3.02, "lower_mark_eV": -6.8, "upper_mark_eV": -0.7}}, "shares_within_0.3_eV_of_the_valence_band_top_percent": {"O 2p": 96, "Fe 3d": 2, "the rest": 1}, "shares_within_0.3_eV_of_the_conduction_band_bottom_percent": {"Fe 3d": 44, "Ti 3d": 42, "O 2p": 9, "P 3p": 2, "the rest": 3}, "shares_of_the_highest_filled_state_percent": {"O 2p": 99, "the rest": 1}, "shares_of_the_lowest_empty_state_percent": {"Fe 3d": 50, "Ti 3d": 39, "O 2p": 6, "P 3p": 1, "the rest": 4}}, "structure": {"cell": {"a": 8.578, "c": 21.729}, "sites": [["Ca", "6a", 0, 0, 0], ["Fe", "6a", 0, 0, 0.145], ["Ti", "6a", 0, 0, 0.3508], ["P", "18b", 0.043, 0.375, 0.4137], ["O", "18b", 0.0099, 0.1995, 0.6891], ["O", "18b", 0.0288, 0.1879, 0.4143], ["O", "18b", 0.1524, 0.4721, 0.4722], ["O", "18b", 0.1631, 0.4791, 0.7487]], "relaxed_in": "r²SCAN+U (U = 2.5 eV on Fe and 1.4 eV on Ti)", "starting_structure": "a calculated one from the Materials Project"}, "ground_state": {"method": "r²SCAN+U", "program": "our DFT code", "energy_above_hull_meV_per_atom": 0, "magnetic_order": "antiferromagnetic"}, "run_times": {"this_property": ["Our DFT code, r²SCAN+U single point with density of states, 2 runs (36 atoms, 4×4×4 k-mesh, 8×8×8 k-mesh for the density of states, spin-polarised): 3.1 to 4.1 min each on 16 vCPUs (AMD EPYC).", "Of these, the runs added for the analysis of the shells (methods run: r²SCAN+U) used 65 vCPU-minutes.", "Of these, the runs added for the analysis of the band edges (methods run: r²SCAN+U) used 50 vCPU-minutes.", "A calculation may also rest on runs that weren't added for it."]}}